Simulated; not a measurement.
{"formula": "C11H15ClN4", "space_group": "P2_1", "property": "band gap under pressure", "method": {"name": "r²SCAN+rVV10, from cells of slightly less and more volume with the shape and atoms relaxed, at 0 K", "program": "dft", "known_error": "In our tests of r²SCAN on nine mostly stiff crystals without moments, the gap's dE/d ln V was on average 1.0 eV from the measured one and its dE/dP 7 meV per GPa, though a soft crystal's error per GPa can be many times that."}, "notes": ["Its molecules, chains or layers are only weakly bound to one another, so the modulus, and any slope per GPa, is rough.", "The remaining notes are on the crystal's structure and ground state.", "In a crystal of molecules, the gap in r²SCAN+rVV10 was typically 35 to 45% narrower than by G₀W₀ in our tests."], "caution": "Some of these results are doubtful; see the notes after them.", "values": {"gap_slope_with_pressure_meV_per_GPa": 52.1, "gap_slope_with_log_volume_eV": -0.67, "least_direct_gap_slope_with_log_volume_eV": -0.69, "hydrostatic_bulk_modulus_GPa": 12.9}, "structure": {"cell": {"a": 5.146, "b": 11.318, "c": 10.232, "beta": 98.73}, "sites": [["C", "2a", -0.0082, 0, 0.3758], ["C", "2a", 0.0128, 0.5546, 0.1697], ["C", "2a", 0.0106, 0.8478, 0.9255], ["C", "2a", 0.0505, 0.4396, 0.8595], ["C", "2a", 0.0368, 0.1327, 0.3737], ["C", "2a", 0.1086, 0.1376, 0.7505], ["C", "2a", 0.1304, 0.9354, 0.8391], ["C", "2a", 0.3043, 0.8289, 0.1443], ["C", "2a", 0.3012, 0.8711, 0.2685], ["C", "2a", 0.331, 0.1621, 0.3909], ["C", "2a", 0.3796, 0.2881, 0.3974], ["H", "2a", -0.0048, 0.0934, 0.9288], ["H", "2a", 0.0494, 0.6716, 0.5451], ["H", "2a", 0.0658, 0.669, 0.719], ["H", "2a", 0.0845, 0.7594, 0.9106], ["H", "2a", 0.0988, 0.9602, 0.4652], ["H", "2a", 0.1191, 0.8973, 0.7404], ["H", "2a", 0.2034, 0.3453, 0.0967], ["H", "2a", 0.2163, 0.4807, 0.6273], ["H", "2a", 0.2192, 0.5438, 0.2136], ["H", "2a", 0.2311, 0.4884, 0.8925], ["H", "2a", 0.338, 0.9488, 0.8778], ["H", "2a", 0.4164, 0.1289, 0.3057], ["H", "2a", 0.4323, 0.1222, 0.4822], ["H", "2a", 0.4363, 0.7698, 0.1035], ["H", "2a", 0.4316, 0.8555, 0.3592], ["N", "2a", 0.0828, 0.8722, 0.0668], ["N", "2a", 0.0796, 0.9397, 0.2637], ["N", "2a", 0.2077, 0.2017, 0.6853], ["N", "2a", 0.4176, 0.3888, 0.4025], ["Cl", "2a", 0.4725, 0.1365, 0.075]], "relaxed_in": "r²SCAN+rVV10", "starting_structure": "a measured one from the Crystallography Open Database"}, "ground_state": {"method": "r²SCAN+rVV10", "program": "dft", "energy_above_hull_meV_per_atom": 210, "band_gap_eV": 4.42, "magnetic_order": "none"}, "notes_on_the_results": {"notes": ["With 2% less and more volume (steps of 0.02 in ln V), and the shape and atoms relaxed, the pressure changes by +0.28 and −0.24 GPa, which is a bulk modulus of 12.9 GPa. Each 1% of volume changes a by 0.52%, b by 0.15% and c by 0.36%, and the angles too.", "The r²SCAN+rVV10 gap changes by +13 meV when squeezed and by −14 meV when stretched, so dE/d ln V is −0.67 eV and dE/dP is 52.1 meV per GPa.", "The least direct gap changes by +13 meV when squeezed and by −15 meV when stretched, so its dE/d ln V is −0.69 eV and its dE/dP is 53.7 meV per GPa.", "A slope of under 1 eV in the volume is within the method's error, so even its sign is unsure.", "The remaining notes are on the crystal's structure and ground state.", "Its volume ends 7% smaller than in the measured structure from which it began. The calculation leaves out thermal and zero-point expansion."]}, "run_times": {"this_property": ["r²SCAN+rVV10 relaxation in a fixed cell, 7 runs (62 atoms, 72 k-points): from 40 s (1 step) to 3.0 min (8 steps) on 16 vCPUs (Intel Xeon), summing to 13 min.", "r²SCAN+rVV10 single point with band energies, 3 runs (62 atoms, 20 k-points, bands at 73 k-points): 36 to 61 s each on 16 vCPUs (Intel Xeon), summing to 2.5 min.", "Together these used 4.2 vCPU-hours."]}}